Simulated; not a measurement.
{"formula": "Ag3Au3In", "space_group": "P6_3/m", "property": "electric field gradients and quadrupole couplings", "method": {"name": "r²SCAN", "program": "dft", "known_error": "In our tests on 74 crystals, 83 quadrupole couplings of various elements lay typically 10% from the measured ones, and within 25% four times in five, though small ones can be far off."}, "notes": ["Spin–orbit coupling is left out, which can move the gradients at and beside Au and In. In our tests it moved some heavy elements' by next to nothing, and Bi's in Bi₂Se₃ by over half."], "caution": "Some of these results are doubtful; see the notes after them.", "structure": {"cell": {"a": 7.729, "c": 4.845}, "sites": [["Ag", "6h", 0.4742, 0.0985, 0.25], ["Au", "6h", 0.0514, 0.81, 0.25], ["In", "2c", "1/3", "2/3", 0.25]], "relaxed_in": "r²SCAN", "starting_structure": "a calculated one from the Alexandria database"}, "values": {"sites": null}, "ground_state": {"method": "r²SCAN", "program": "dft", "energy_above_hull_meV_per_atom": 46, "magnetic_order": "none"}, "notes_on_the_results": {"notes": ["The gradients are for atoms at rest. Vzz is the tensor's principal value of largest size, in 10²¹ V/m², and η its asymmetry. C_Q is the size of eQVzz/h, for ¹⁹⁷Au, which has spin 3/2 and Q = +547 mb (Stone, IAEA, INDC(NDS)-0833, 2021). None is given as a value, since a gradient at Au didn't settle.", "The gradient at Au didn't settle, since its Vzz of about +1.65 changes by 0.52 on a coarser mesh of k-points.", "Vzz at other sites: Ag −2.61, In +0.85. Vzz at In is unsure, since it changes much with the k-points.", "At another element's site that isn't called unsure, a coarser mesh of k-points may change the gradient by up to a quarter, or by 0.04 × 10²¹ V/m² where it is small."]}, "run_times": {"this_property": ["r²SCAN single point with electric field gradients, 2 runs (14 atoms, 800 eV cutoff): 38 s (490 k-points) and 50 s (975 k-points) on 16 vCPUs (Intel Xeon)."]}}